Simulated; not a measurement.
{"formula": "Ca3Cr2Ti3O12", "space_group": "Ia-3d", "property": "effective masses", "method": {"name": "r²SCAN+U without spin–orbit coupling or phonons, as the bare bands' conductivity masses, averaged over each edge's carriers at 300 K", "program": "The DFT code and BoltzTraP2 26.3.1"}, "notes": ["The distance to the next band is the least at one k-point, among the states within 0.1 eV of the edge.", "The masses are averaged over magnetic domains.", "A density-of-states mass is that of one band with both spins which would hold as many carriers.", "The moments are held in their order, which a real crystal may have lost at 300 K. Another order, even of nearly the same energy, can halve or double a heavy mass.", "These masses can depend strongly on the U, and with the same U two codes differed by a quarter in one of our tests. Real carriers in such a crystal may hop as small polarons, which are left out.", "The remaining notes are on the crystal's structure and ground state.", "In our tests on oxides, the gap in r²SCAN with a U missed measured ones by 0.5 eV on average, and was about as often too wide as too narrow.", "r²SCAN+U can choose the wrong magnetic order, or give one to a crystal that really has none."], "caution": "Some of these results are doubtful; see the notes after them.", "values": {"electron_mass_mₑ": 5.5, "electron_density_of_states_mass_mₑ": 3.2, "effective_density_of_conduction_states_at_300_K_per_cm3": 1.4e+20, "conduction_bottom_at": "Γ", "distance_to_the_next_conduction_band_of_its_spin_eV": 0.01, "distance_to_the_conduction_bottom_of_the_other_spin_eV": 0.04, "hole_mass_mₑ": 7.9, "hole_density_of_states_mass_mₑ": 6.8, "effective_density_of_valence_states_at_300_K_per_cm3": 4.4e+20, "valence_top_at": "Γ", "distance_to_the_next_valence_band_of_its_spin_eV": 0.0, "distance_to_the_valence_top_of_the_other_spin_eV": 0.04}, "structure": {"cell": {"a": 12.458}, "sites": [["Ca", "24c", 0.125, 0, 0.25], ["Cr", "16a", 0, 0, 0], ["Ti", "24d", 0.375, 0, 0.25], ["O", "96h", 0.0319, 0.0501, 0.649]], "relaxed_in": "r²SCAN+U (U = 1 eV on Cr and 1.4 eV on Ti)", "starting_structure": "a calculated one from the Materials Project"}, "ground_state": {"method": "r²SCAN+U", "program": "dft", "energy_above_hull_meV_per_atom": 21, "magnetic_order": "ferrimagnetic", "kind_of_order_is_decided_in_this_method": false}, "notes_on_the_results": {"notes": ["The remaining notes are on the crystal's structure and ground state.", "The magnetic order is undecided, since the lowest states are too close to rank with confidence.", "The gap depends on the order: in r²SCAN+U and on the same k-points, another state, with opposed spins and no net moment, has a gap that is 0.22 eV wider."], "on_the_method": {"known_error": "We have no test on magnets or on bands as narrow as its electrons' and holes', whose masses depend strongly on the functional and the U, and whose real carriers often hop as small polarons."}}, "run_times": {"this_property": ["r²SCAN+U single point with band energies, 11 runs (80 atoms, 4×4×4 k-mesh, spin-polarised): from 3.3 min (bands at 36 k-points) to 20 min (bands at 133 k-points) on 16 vCPUs, summing to 93 min.", "BoltzTraP2, band interpolation and Boltzmann transport (80 atoms, 42 bands, 527 irreducible k-points): 9 s on 4 vCPUs (AMD EPYC).", "Together these used 25 vCPU-hours."]}}